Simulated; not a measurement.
{"formula": "Ba2CoF6", "space_group": "C2/m", "property": "magnetic ground state among collinear orders", "method": {"name": "r²SCAN+U (U = 2.3 eV on Co)", "program": "dft", "known_error": "On oxides and halides with a U in our tests, it told rightly whether a magnet has a net moment or is an antiferromagnet in 158 of 184, missed measured ordered moments by 0.3 μB on average, and gave an order to 10 of 11 that really have none. Its competing phases and elements may have used any of our builds. Put on one zero, their energies agreed within 0.13 meV per atom in nine of ten, but about one magnetic run in fifty ended in another state."}, "notes": ["The moments are spins alone, and a site's is that within a sphere whose radius is about 0.4 of its atom's shortest bond.", "A label such as F1 counts that element's sites, in the structure's order.", "In our tests on five chlorides and bromides, the gap in r²SCAN with a U was up to 1.5 eV too narrow. We have tested no fluoride, whose gap may be several eV too narrow.", "With a U, an order of the d orbitals can distort a crystal far more than it really does."], "caution": "Some of these results are doubtful; see the notes after them.", "values": {"magnetic_order": "antiferromagnetic", "kind_of_order_is_decided_in_this_method": false, "net_moment_μB_per_formula_unit": 0.0, "site_moments_μB": {"Co": [2.61, -2.61], "F1": [0.04, -0.04], "F2": [0.04, -0.04]}, "list_of_orders": [{"order": "the ground state's order (spins opposed in all of the Co–Co pairs at 5.67 Å, half at 5.80 Å, half at 5.83 Å and all at 6.06 Å)", "energy_meV_per_magnetic_atom": -0.3}, {"order": "spins opposed in all of the Co–Co pairs at 5.67 Å, half at 5.80 Å, half at 5.83 Å and none at 6.06 Å", "energy_meV_per_magnetic_atom": -0.3}, {"order": "spins opposed in none of the Co–Co pairs at 5.67 Å, all at 5.80 Å, all at 5.83 Å and none at 6.06 Å", "energy_meV_per_magnetic_atom": -0.3}, {"order": "spins opposed in none of the Co–Co pairs at 5.67 Å, none at 5.80 Å, all at 5.83 Å and all at 6.06 Å", "energy_meV_per_magnetic_atom": -0.2}, {"order": "parallel spins", "energy_meV_per_magnetic_atom": 0}]}, "structure": {"cell": {"a": 10.126, "b": 5.67, "c": 6.056, "beta": 126.29}, "sites": [["Ba", "4i", 0.247, 0, 0.7452], ["Co", "2a", 0, 0, 0], ["F", "4i", 0.2405, 0, 0.3086], ["F", "8j", 0.0346, 0.2449, 0.7991]], "relaxed_in": "r²SCAN+U (U = 2.3 eV on Co)", "starting_structure": "a calculated one from the Alexandria database"}, "ground_state": {"method": "r²SCAN+U", "program": "dft", "energy_above_hull_meV_per_atom": 62}, "notes_on_the_results": {"notes": ["By their coarse meshes of k-points, the list's energies can be several meV off.", "The lowest orders that were compared lie within 1 meV per magnetic atom of each other, so in this method the crystal would order only below about 10 K, if at all, unless other pairs of spins couple more strongly.", "The crystal's relaxation began in space group I4/mmm with 9 atoms in the primitive cell, and didn't keep that symmetry.", "Another structure of this formula, one built by analogy with a form of Ba₂CuF₆, in space group Cmce, lies 61 meV per atom below the crystal.", "Another structure of this formula, one from the Materials Project in space group I4/mmm, lies 55 meV per atom below the crystal.", "The magnetic order is undecided, since the lowest states are too close to rank with confidence. One of them has a net moment of 3.0 μB per formula unit, and the values are for another. Spins are opposed in all of the Co–Co pairs at 5.67 Å and in half at 5.80 Å. The spins form alternating (1 1 −1) layers, 4.1 Å apart. In the usual tetragonal axes of the undistorted crystal, they are (110) layers.", "This is the lowest state found from seven collinear starts. The list's distances and energies, per Co, are from rougher runs with fewer k-points, on the structure relaxed from parallel spins. With the full k-points, and relaxed only where that promised a gain, this state lies 0.3 meV per Co below parallel spins. Relaxing this order promised next to no gain, so its structure is the one to which the parallel start relaxed. The gap depends on the order: in r²SCAN+U and on the same k-points, another state, with a net moment of 3.0 μB per formula unit, has a gap that is 0.07 eV narrower. The list leaves out further states, from −0.2 up.", "The electrons with a U may settle in several states, and this is the lowest that a search found in this cell. The orbitals with a U have less symmetry than the starting structure, and the atoms were free to follow. A run that starts from free atoms' orbitals, with high parallel spins, ends instead in a metal. That lies 105 meV per atom above the lowest state that a search of the orbitals finds, with both on a starting guess that a learned potential had relaxed and DFT hadn't."]}}